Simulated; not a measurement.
{"formula": "Hf2SnC", "space_group": "P6_3/mmc", "property": "electric field gradients and quadrupole couplings", "method": {"name": "r²SCAN", "program": "dft", "known_error": "In our tests on 74 crystals, 83 quadrupole couplings of various elements lay typically 10% from the measured ones, and within 25% four times in five, though small ones can be far off."}, "notes": ["The gradients are for atoms at rest. Vzz is the tensor's principal value of largest size. A coupling is the size of eQVzz/h, for the isotope's tabulated quadrupole moment Q (Stone, IAEA, INDC(NDS)-0833, 2021).", "Spin–orbit coupling is left out, which can move the gradients at and beside Hf and Sn. In our tests it moved some heavy elements' by next to nothing, and Bi's in Bi₂Se₃ by over half."], "caution": "Some of these results are doubtful; see the notes after them.", "structure": {"cell": {"a": 3.329, "c": 14.431}, "sites": [["Hf", "4f", "1/3", "2/3", 0.585], ["Sn", "2c", "1/3", "2/3", 0.25], ["C", "2a", 0, 0, 0]], "relaxed_in": "r²SCAN", "starting_structure": "a calculated one from the Materials Project"}, "values": {"sites": {"Hf": {"Vzz_1e21_V_per_m2": 9.39, "asymmetry": 0.0, "Vzz_axis": "along c", "isotope": "177Hf", "quadrupole_coupling_size_MHz": 765, "highest_NQR_line_MHz": 164}, "Sn": {"Vzz_1e21_V_per_m2": -28.4, "asymmetry": 0.0}, "C": {"Vzz_1e21_V_per_m2": 0.16, "asymmetry": 0.0}}}, "ground_state": {"method": "r²SCAN", "program": "dft", "energy_above_hull_meV_per_atom": 0, "magnetic_order": "none"}, "notes_on_the_results": {"notes": ["At Sn and C, a coarser mesh of k-points may change the gradient by up to a quarter, or by 0.04 × 10²¹ V/m² where it is small."]}, "run_times": {"this_property": ["r²SCAN single point with electric field gradients (8 atoms, 3,750 k-points): 17 s on 16 vCPUs (Intel Xeon).", "r²SCAN single point with electric field gradients (8 atoms, 1,805 k-points): 10 s on 4 vCPUs (AMD EPYC).", "Together these used 5.2 vCPU-minutes."]}}